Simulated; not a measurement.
{"material": "amorphous Si₆₃N₃₇ at 2.482 g/cm³", "nominal_atomic_percent": {"N": 37.0, "Si": 63.0}, "how_its_cells_were_made": "Learned potentials (NEPs) cooled 6 melts of about 100 atoms (starting temperature 3300 to 3900 K) at 5.8 to 25 K/ps, at the stated density. Of several coolings of each, the amorphous one of lowest energy was annealed by the learned potential PET-MAD. The amorphous ones were 6 from NEP89. VASP, in r²SCAN+rVV10 without spin, then relaxed each glass's atoms at 0 K. Springs hindered gas molecules from forming while it was hot. The density is an input. So fast a quench leaves far more dangling bonds than a real film has, and the composition may really crystallise or unmix.", "cell": "Number 4 of 6. One cell's values scatter about the glass's.", "atoms_in_the_cell": {"N": 38, "Si": 64}, "structure": {"method": "A learned potential's quench, last relaxed in r²SCAN+rVV10 by our DFT code.", "cubic_cell_side_angstrom": 11.594, "positions_angstrom": {"N": [[5.04, 9.09, 2.84], [10.53, 3.59, 1.47], [5.94, 0.07, 2.26], [4.15, 10.63, 0.6], [1.34, 5.19, 2.69], [4.72, 1.92, 4.04], [5.7, 8.06, 0.17], [10.62, 6.26, 1.36], [10.43, 5.57, 3.9], [5.77, 6.33, 2.34], [3.81, 4.65, 3.91], [8.02, 9.35, 1.5], [4.32, 3.34, 6.46], [3.18, 11.28, 3.25], [4.67, 1.81, 11.15], [4.64, 11.1, 9.51], [2.45, 3.52, 10.29], [2.14, 2.53, 3.55], [6.18, 4.37, 4.4], [1.74, 3.68, 7.56], [4.94, 7.07, 4.91], [0.79, 6.29, 8.41], [1.37, 5.86, 11.43], [2.63, 1.07, 5.87], [8.28, 8.83, 10.33], [10.42, 6.85, 10.34], [4.09, 5.96, 10.73], [6.8, 11.15, 11.3], [0.97, 5.91, 5.65], [4.88, 3.82, 9.16], [7.98, 6.58, 0.42], [3.45, 4.0, 1.16], [7.45, 2.17, 3.15], [6.14, 4.34, 0.24], [3.26, 1.65, 8.52], [3.38, 5.84, 7.12], [11.42, 4.22, 9.99], [8.17, 4.83, 2.51]], "Si": [[3.98, 7.33, 6.4], [7.39, 11.05, 1.36], [10.82, 2.25, 6.19], [7.46, 8.22, 0.19], [0.41, 7.63, 5.62], [5.27, 8.06, 8.27], [0.26, 5.88, 10.01], [9.04, 10.75, 4.18], [2.03, 9.88, 3.33], [2.36, 9.03, 5.54], [0.82, 6.3, 1.42], [11.24, 1.55, 8.56], [8.49, 5.61, 7.15], [1.51, 10.97, 10.59], [2.19, 11.11, 6.71], [7.7, 3.75, 3.85], [3.0, 9.45, 11.52], [4.98, 3.07, 0.85], [9.58, 6.05, 11.58], [11.38, 10.37, 2.36], [9.92, 4.99, 2.35], [5.56, 5.02, 10.27], [5.83, 1.74, 2.72], [0.06, 9.64, 9.36], [9.83, 8.33, 9.59], [8.79, 0.66, 8.99], [7.6, 10.41, 9.89], [9.84, 0.11, 6.13], [0.47, 2.7, 4.19], [6.49, 6.03, 8.29], [4.41, 7.7, 10.51], [1.71, 5.39, 7.16], [2.81, 4.89, 11.33], [10.26, 3.77, 11.27], [3.13, 1.21, 4.15], [6.98, 5.46, 1.36], [7.89, 1.34, 6.94], [5.82, 10.32, 8.43], [9.45, 9.06, 2.6], [8.35, 7.43, 5.81], [2.94, 2.43, 7.0], [7.34, 9.55, 5.48], [11.54, 0.41, 0.62], [5.43, 8.71, 4.49], [11.56, 11.07, 7.55], [11.48, 7.75, 7.9], [3.86, 2.61, 9.81], [4.75, 3.46, 4.8], [6.1, 11.35, 6.35], [2.41, 8.13, 1.76], [9.93, 1.5, 10.76], [10.8, 2.05, 2.25], [4.66, 4.66, 7.61], [10.01, 7.28, 4.23], [5.09, 0.05, 11.1], [1.1, 3.27, 9.22], [4.89, 7.73, 1.72], [4.53, 10.68, 2.28], [0.45, 5.03, 4.24], [3.08, 11.56, 8.86], [8.68, 0.97, 2.68], [8.78, 3.48, 5.99], [5.19, 5.71, 3.85], [2.7, 4.08, 2.75]]}}, "density": {"method": "It's an input.", "g_per_cm3": 2.48}, "pressure": {"method": "The static pressure at that density, in r²SCAN+rVV10 by our DFT code.", "known_error": "It was within 1.5 GPa of VASP's in 19 films. It depends on the quench, and isn't a prediction of a deposited film's stress.", "gpa": -5.3}, "thermal_conductivity": {"method": "Calculated by the harmonic theory of Allen and Feldman, in r²SCAN+rVV10 without spin, by our plane-wave PAW DFT code. That relaxed the cell's atoms again at its volume, to 0.003 eV/Å, and found its force constants by perturbation theory, at 500 eV and the k-point (¼, ¼, ¼). They were interpolated to 4×4×4 wavevectors. The long-ranged forces of the Born charges are left out in this cell, where the filled and empty levels at that k-point, which may be a defect's, lie within 0.5 eV, and the levels there are smeared by 0.05 eV. A mode's diffusivity sums its couplings to the others by the heat flux, and we gave that sum's delta function a Gaussian's standard deviation of 1.4 meV, which is four spacings of the lower half of the modes. The modes have Bose–Einstein statistics, and the structure is frozen at every temperature. Anharmonicity, the long free paths of sound waves, any electrons' heat and a film's interfaces are left out.", "known_error": "It failed its check, and can read far too low. For 17 films of silicon nitride, silicon and carbon at room temperature, it gave a median 0.7 of the measured value, and 0.4 to 1.0 for eight in ten. It told them apart no better than one constant does. Hydrogenated silicon came out at a third of the measured value, and a bulk diamond-like carbon at under a tenth. Three carbon films read 0.8 to 1.5 at room temperature, and 0.4 to 0.9 at 100 K.", "cautions": ["Some of these results are doubtful; see the notes after them."], "at_300_k_w_per_m_k": 0.894, "along_x_y_and_z_at_300_k_w_per_m_k": [0.779, 0.953, 0.949], "by_temperature_w_per_m_k": {"100 K": 0.414, "150 K": 0.613, "200 K": 0.746, "250 K": 0.834, "300 K": 0.894, "400 K": 0.966, "500 K": 1.01, "600 K": 1.03}, "notes_on_the_results": {"cautions": ["In this cell, halving or doubling the Gaussian changes the value at 100 K by 11%."]}}, "run_times": ["r²SCAN+rVV10 relaxation, perturbation theory and Allen–Feldman sums in our DFT code (102 atoms): 639 s on 16 vCPUs (AMD EPYC)."]}